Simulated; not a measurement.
{"film": "amorphous Ga–Zn oxide (Ga:Zn = 1:2)", "defect": "an oxygen vacancy", "method": "Plane-wave PAW DFT in VASP 6.6.1, with the potentials In_d, Ga_d_GW, Zn, O and H, at 450 eV, in a periodic amorphous cell of about 72 metal atoms, made self-consistent at the one k-point (¼, ¼, ¼). Each run begins with a rough one in PBEsol, which in a charged cell gives a BRMIX warning, as it starts from neutral atoms. Every run is a single point at a structure that r²SCAN relaxed in our DFT code, in a cell that a learned potential had quenched. A defect's structure is a minimum from a search about one site. It needn't be the lowest there, nor its charge the stable one. The cell has one defect for about 100 O, and a uniform background cancels any charge. Its O are matched to the perfect film's by the least movement, which also names any vacant site, and a distance from the defect is from the nearest of that site and its H. r²SCAN and LAK are meta-GGAs, and HSE06 is a screened hybrid. A shift is a core electron's binding energy, as XPS sees it, less its element's mean in the perfect cell. An initial-state shift has no hole, and is that of the depth of r²SCAN's 1s level, for the metals too. A shift with the hole comes from the cost in total energy of taking an electron from one atom's O 1s, In 3d, Ga 2p or Zn 2p shell and out of the cell, while the valence electrons relax, without spin, and the atoms and the other core electrons are held. That cost less the 1s level's depth is set against its mean over eight O, or two atoms of that metal, drawn at random from the perfect cell, and the difference is added to the initial-state shift. A defect's cell is aligned with the perfect one on the levels of the half of the atoms that lie furthest from the defect. The atoms described are any hydroxyl's O, the nearest metal to any H on metal and, where electrons are trapped, the nearby metal or pair of metals whose spheres gain most s electrons in r²SCAN. Beside an H, those must also match the metals that hold the electrons in our DFT code. If that leaves no O or no metal, the most changed one is added, which is that within 4 Å whose 1s level the defect moves most, up or down. In, Ga and Zn count as bonded to O within 2.65, 2.35 and 2.5 Å, and to H within 2.45, 2.2 and 2.25, and H to O within 1.3.", "film's_making": "The film is modelled by 7 cubic, periodic and stoichiometric cells of 156 atoms, with no surface and no hydrogen of their own. A learned potential cooled each from a melt, at 30 K/ps from 1,900 to 700 K, at no pressure. Most compositions were cooled more slowly, but those like this one then tend to crystallise. 1 more of this film's cells was dropped for beginning to crystallise. r²SCAN relaxed the cells to zero pressure, though a cube keeps a shear stress of about 1 GPa, and aged them: it put a vacancy (neutral, and +2) or a proton at each O, or a hydride beside each metal atom, relaxed, undid that and relaxed again, and kept any form that was over 0.04 eV lower with no O–O or metal–metal bond. A wider search can still find lower ones. A sputtered or ALD film isn't made so, and its structure may differ.", "known_errors": "An initial-state shift can have the wrong sign beside a defect: in our first 450 or so defects, r²SCAN's hole added 0.4 to 1.0 eV at a hydroxyl, and took 0.3 to 1.0 eV from a metal with trapped electrons, 0.2 ± 0.1 from a hydride's metal and 0.1 ± 0.2 from an O beside a vacancy. Beside a charged defect that was alone, with no free carriers, the shifts would be roughly 0.2 eV higher for each positive charge and lower for each negative one, which can be 100% of them, and that isn't added. The few drawn atoms leave the zero of the shifts with a hole unsure by about 0.04 eV, or 8% of a shift of 0.5 eV. In five defects' cells, a cutoff of 600 eV or four k-points moved r²SCAN's shifts by at most 0.01 eV, or 2% of their mean size. Between gases, such shifts were within about 5% of those of PySCF with all electrons, though each metal had only two or three gases. No larger cell was tried, and no second code has repeated a film.", "lab_check": "Against hydroxyls' measured O 1s shifts in eight crystalline hydroxides and oxyhydroxides, r²SCAN's were 14% (0.16 eV) off on average, mostly too small, which passes our bar of 25%. LAK's and HSE06's were 12% off. In amorphous InGaZnO₄, ZnGa₂O₄ and ZnAl₂O₄, seven separations of O 1s from a metal's line, less the same in that metal's own oxide, were 92% (0.23 eV) off in r²SCAN, which misses that bar, though the sources themselves scatter by 0.1 to 0.3 eV. The shifts of metal–metal bonds in GaSe and InSe had the right sign and were 33% too small, but are too few for a test. No shift at a vacancy or a hydride was checked.", "series": "XPS shifts: oxygen vacancies in amorphous Ga–Zn oxide (Ga:Zn = 1:2)", "cell": {"name": "cell 3, site 128", "atoms_with_no_defect": "Ga24 Zn48 O84", "side_Å": 12.61, "film's_density_g/cm³": 5.14}, "charge": "+2", "metals_about_the_vacant_site_in_the_perfect_film": "GaZn3", "atoms_within_4_Å_of_the_defect_or_described_below,_by_their_numbers_in_this_cell,_xyz_in_Å": "the vacant site: 0.00 0.00 0.00; O 92: -0.99 0.97 -0.34; Ga 3: 0.15 1.28 1.19; Zn 61: -2.16 -0.57 -0.11; Zn 32: 0.08 0.98 -2.03; Zn 53: 1.04 -1.77 -0.93; O 77: -1.05 -2.14 -0.22; O 117: 1.93 1.20 1.14; O 115: 0.06 -0.94 -2.47; O 94: -0.39 0.42 2.70; O 80: 2.68 -0.75 -0.97; Zn 67: 2.81 1.18 -0.60; O 104: -0.33 3.06 1.04; O 86: 1.42 2.43 -1.62; Zn 50: -1.90 2.88 -0.23; Zn 45: -0.27 -3.34 1.14; Zn 57: -2.02 -0.61 2.87; O 123: 1.40 -3.40 0.03; O 120: -3.38 -0.17 1.50; O 109: -3.18 -0.77 -1.79; Zn 39: -1.81 -1.45 -3.18", "atoms": [{"line": "O 1s of atom 92", "is": "the most changed O within 4 Å", "neighbours_(and_how_many_O_each_metal_has)": "Ga at 1.93 Å (4 O), Zn at 1.95 Å (4 O), Zn at 2.00 Å (4 O), Zn at 2.11 Å (5 O)", "from_the_defect_Å": 1.43, "in_the_perfect_film": "Zn at 1.91 Å (4 O), Zn at 1.96 Å (5 O), Zn at 1.99 Å (5 O), Zn at 2.00 Å (5 O)", "moved_from_there_Å": 1.39, "initial-state_shift_in_r²SCAN_eV": 0.79, "of_which_the_change_from_the_perfect_film_eV": 1.26, "shift_with_the_hole_eV": {"r²SCAN": 0.6, "LAK": 0.59, "HSE06": 0.63}}, {"line": "Zn 2p of atom 61", "is": "the most changed metal within 4 Å", "neighbours": "O at 1.93, 1.95, 1.97 and 2.06 Å; nearest metal Zn at 2.98 Å", "from_the_defect_Å": 2.24, "in_the_perfect_film": "O at 1.94, 2.00, 2.07, 2.08 and 2.19 Å; nearest metal Zn at 2.84 Å", "moved_from_there_Å": 0.26, "initial-state_shift_in_r²SCAN_eV": 0.53, "of_which_the_change_from_the_perfect_film_eV": 0.89, "shift_with_the_hole_eV": {"r²SCAN": 0.51, "LAK": 0.54, "HSE06": 0.55}}], "other_atoms_within_4_Å": {"columns": "the atom (and its neighbours), its distance from the defect in Å, its initial-state shift in r²SCAN, and the change in that from the perfect film, in eV", "rows": ["Ga 3 (4 O) 1.76 -0.02 0.65", "Zn 32 (4 O, was 5 O) 2.26 0.71 0.88", "Zn 53 (4 O) 2.26 0.44 0.87", "O 77 (GaZn3, was GaZn2) 2.39 0.28 0.89", "O 117 (GaZn2) 2.54 -0.61 0.32", "O 115 (GaZn3) 2.65 0.60 0.59", "O 94 (Ga2Zn) 2.76 0.47 0.29", "O 80 (GaZn2) 2.95 -0.41 0.35", "Zn 67 (4 O) 3.11 -0.46 0.20", "O 104 (Ga2Zn2) 3.25 0.04 -0.08", "O 86 (GaZn3) 3.25 0.39 0.18", "Zn 50 (5 O, was 4 O) 3.46 0.35 0.50", "Zn 45 (4 O) 3.54 0.14 0.09", "Zn 57 (4 O) 3.56 0.71 0.06", "O 123 (Zn4) 3.68 -0.28 0.06", "O 120 (Ga2Zn2) 3.70 1.14 0.30", "O 109 (GaZn3) 3.73 0.82 1.06", "Zn 39 (4 O) 3.93 0.90 0.39"]}, "initial-state_shifts_in_r²SCAN_of_the_cell's_83_O": {"mean_change_from_the_perfect_film_of_the_11_within_4_Å_eV": 0.47, "greatest_eV": {"here": 1.14, "at_the_same_sites_in_the_perfect_film": 0.91}, "number_over_+0.8_eV": {"here": 6, "at_the_same_sites_in_the_perfect_film": 3}}, "rough_addition_to_the_shifts_beside_the_defect_if_it_were_alone,_with_no_background_or_free_carriers,_as_a_point_charge_in_the_film's_calculated_static_permittivity_eV": 0.5, "mean_seconds_for_one_hole_on_16_vCPUs,_with_the_last_two_starting_from_r²SCAN's_orbitals": {"the start in PBEsol": 227, "r²SCAN": 285, "LAK": 372, "HSE06": 2366}, "run_times": ["r²SCAN ground state, with core levels and field gradients, in VASP, 2 runs (155 to 156 atoms): 485 to 591 s each on 16 vCPUs (AMD EPYC, Intel Xeon).", "single points with a core hole in r²SCAN, then LAK, then HSE06, in VASP, 2 runs (155 atoms): 3,056 to 3,448 s each on 16 vCPUs (AMD EPYC, Intel Xeon).", "LAK ground state, with core levels and field gradients, in VASP (155 atoms): 508 s on 16 vCPUs (Intel Xeon).", "HSE06 ground state, with core levels and field gradients, in VASP (155 atoms): 3,289 s on 16 vCPUs (AMD EPYC)."]}